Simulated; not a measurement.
{"formula": "ZnSiN2", "space_group": "Pna2_1", "property": "point defect", "of": {"defect": "N vacancy", "site": ["N", "4a", 0.1077, 0.1519, 0.4055]}, "method": {"name": "DD-RSH-CAM supercell at one k-point, with the atoms relaxed from where r²SCAN left them after a search in PBEsol, and corrected for its size, with r²SCAN's changes of energy in a larger supercell of 160 atoms", "program": "VASP 6.6.1, with our DFT code for the band gap and the permittivities, and pydefect 0.10.1 for the correction", "known_error": "Seven anion vacancies' levels were 0.2 eV from measured ones on average; those tests had no larger supercell and no relaxation in the hybrid."}, "notes": ["An element's sites are numbered in the order in which the structure lists them.", "The remaining notes are on the crystal's structure and ground state.", "The gap in r²SCAN is typically 20 to 30% too narrow, by our tests."], "caution": "Some of these results are doubtful; see the notes after them.", "structure": {"cell": {"a": 5.235, "b": 6.254, "c": 5.022}, "sites": [["Zn", "4a", 0.0836, 0.1245, 0], ["Si", "4a", 0.0727, 0.6251, 0.001], ["N", "4a", 0.0555, 0.5988, 0.3469], ["N", "4a", 0.1077, 0.1519, 0.4055]], "relaxed_in": "r²SCAN", "starting_structure": "a calculated one from the Materials Project"}, "values": {"host_band_gap_eV": 5.49, "stable_charges": [3, 1, 0, -1, -2], "further_charges_may_be_stable": true, "transition_levels": [{"charges": "+3/+1", "above_valence_band_eV": 1.38, "below_conduction_band_eV": 4.11}, {"charges": "+1/0", "above_valence_band_eV": 4.2, "below_conduction_band_eV": 1.3}, {"charges": "0/-1", "above_valence_band_eV": 4.57, "below_conduction_band_eV": 0.93}, {"charges": "-1/-2", "above_valence_band_eV": 5.24, "below_conduction_band_eV": 0.25}]}, "ground_state": {"method": "r²SCAN", "program": "our DFT code", "energy_above_hull_meV_per_atom": 0, "magnetic_order": "none"}, "notes_on_the_results": {"notes": ["Charges from +3 to −3 were calculated, in a supercell of 64 atoms whose images lie 9.6 Å apart. There, at one mean-value k-point, away from Γ, VASP relaxed 38 defect structures with PBEsol, and then, with r²SCAN, the best at each charge that the defect held. A relaxation stops, often at its first step in the second functional, once it is predicted to gain under 4 meV more in the first or 8 meV in the second, and that gain is counted. One that runs out of steps may have up to 50 meV left. The size correction (after Kumagai and Oba) uses a static permittivity of 9.0 to 9.8 by axis. Each of two sites of N had its own search through the charges. The numbers here are for the site N2, on which the defect costs least in r²SCAN, to within 0.1 eV, in mid-gap.", "VASP then relaxed the perfect cell and seven of the defect's structures in DD-RSH-CAM, on the same lattice. The perfect cell's atoms moved by up to 0.02 Å, which gained 0.09 eV, and the defect's structures were given the same moves beforehand. The valence-band top is the perfect cell's highest level, moved by r²SCAN's step from its k-point to the true top. The gap of 5.49 eV is DD-RSH-CAM's by our DFT code on r²SCAN's structure, less the 0.06 eV by which relaxing narrowed it at the cell's k-point. DD-RSH-CAM's share of exact exchange falls from 100% at short range to 21% at long range, which is the inverse of the crystal's electronic permittivity, and is half way between at 0.3 Å.", "With r²SCAN, VASP also relaxed the states that are stable or nearly so in a larger supercell, of 160 atoms whose images lie 12.5 Å apart, and corrected them likewise. That changed their energies by +0.04 eV at +3, +0.05 eV at +2, +0.05 eV at +1, +0.02 eV at 0, +0.01 eV at −1, +0.05 eV at −2 and +0.11 eV at −3. DD-RSH-CAM wasn't run in that cell, and its energies at those charges are given the same changes.", "As the Fermi level rises through the gap, the defect's charge seems to go from +3 to +1, then 0, then −1, then −2. (+3/+1) lies 1.38 eV above the valence-band top and 4.11 eV below the conduction-band bottom. It takes more than one electron at once, but there the charge +2 lies 0.06 eV higher, so near that a negative U isn't shown. (+1/0) lies 4.20 eV above the valence-band top and 1.30 eV below the conduction-band bottom. (0/−1) lies 4.57 eV above the valence-band top and 0.93 eV below the conduction-band bottom. (−1/−2) lies 5.24 eV above the valence-band top and 0.25 eV below the conduction-band bottom.", "Counting from the valence-band top, the study from r²SCAN's energies, in HSE06's gap of 4.9 eV, has (+3/+1) at 0.90 eV; (+1/0) at 3.62 eV; (0/−1) at 3.96 eV; (−1/−2) at 4.66 eV. That puts (+3/+1) 3.95 eV, (+1/0) 1.24 eV, (0/−1) 0.89 eV and (−1/−2) 0.19 eV below HSE06's conduction-band bottom.", "At a charge of +3, its 2 nearest Si (at first 1.74 Å away) move about 0.5 Å outwards, and its 2 nearest Zn (at first 2.06 Å away) move about 0.4 Å outwards. At a charge of +1, its 2 nearest Si (at first 1.74 Å away) move about 0.05 Å outwards, and its 2 nearest Zn (at first 2.06 Å away) move about 0.1 Å outwards. At a charge of 0, with one unpaired electron and 42% of the atoms' spin on one Si and one Zn, its 2 nearest Si (at first 1.74 Å away) move about 0.05 Å inwards, and its 2 nearest Zn (at first 2.06 Å away) move about 0.05 Å inwards. At a charge of −1, its 2 nearest Si (at first 1.74 Å away) move by up to 0.3 Å inwards, and its 2 nearest Zn (at first 2.06 Å away) move about 0.1 Å inwards. At a charge of −2, with one unpaired electron and 38% of the atoms' spin on two Zn, its 2 nearest Si (at first 1.74 Å away) move by 0.1 to 0.4 Å inwards, and its 2 nearest Zn (at first 2.06 Å away) move about 0.15 Å inwards.", "The defect's own relaxation in DD-RSH-CAM gained 0.01 eV at +3, 0.01 eV at +2, 0.03 eV at +1, 0.04 eV at 0, 0.02 eV at −1, 0.02 eV at −2 and 0.03 eV at −3.", "The following capture's numbers are only for information, and aren't settled, since one of its two states isn't counted as stable. At a charge of +3 the defect can capture an electron from the conduction-band bottom, which frees 4.04 eV. The atoms then move, by 2.6 amu^½ Å in mass-weighted distance, and give 1.16 eV to phonons, so the emission peaks at 2.89 eV. Of that relaxation, 0.13 eV is the correction for the cell's size, mostly for the ions' polarisation beyond it. The motion and its forces are only those within the cell. By the forces that set off that motion, the phonons' mean energy is 54 meV, and so the Huang–Rhys factor is 22. That makes the band 0.59 eV wide at half its height in the cold, and 0.67 eV at 300 K. The two states' parabolas cross 1.8 eV up, which is the classical barrier to capture without light. Any error in DD-RSH-CAM's gap passes into these energies. This capture is at the level (+3/+2), 1.45 eV above the valence-band top and 4.04 eV below the conduction-band bottom. That isn't among the levels above, since the state at a charge of +2 misses being stable by 0.06 eV where it comes nearest. In that state, with one unpaired electron and 63% of the atoms' spin on two Si and five N, its 2 nearest Si (at first 1.74 Å away) move about 0.25 Å outwards, and its 2 nearest Zn (at first 2.06 Å away) move about 0.25 Å outwards.", "That near the conduction-band bottom, and at so high a charge, (−1/−2) may not lie in the gap at all, given the error of the correction for the cell's size.", "The levels on the other site are only for information, and are from r²SCAN's energies in the first supercell, counted from HSE06's valence-band top. On N1 it costs 0.03 eV less in mid-gap, and has (+3/+1) at 0.77 eV; (+1/0) at 3.48 eV; (0/−1) at 3.97 eV.", "The study in r²SCAN has these doubts, which the hybrid hasn't tested. A separate search, for the crystal's doping limits, found this defect lower in the first supercell, with a formation energy at the valence-band top of 7.99 eV at a charge of −1, though perhaps on another site. So a stable charge or a level may be missing or wrong here."]}, "run_times": {"this_property": ["Our DFT code, r²SCAN DFPT permittivity and Born charges with their ground state (16 atoms, 72 k-points, further k-points of its own for the field's response): 11 s on 16 vCPUs (AMD EPYC).", "Our DFT code, RPA@r²SCAN dielectric matrix at one q-point with its ground state (16 atoms, 4 k-points, 686 empty bands, 150 eV screening cutoff): 15 s on 16 vCPUs (AMD EPYC).", "Our DFT code, DD-RSH-CAM single point (16 atoms, 36 k-points): 24 s on 16 vCPUs (AMD EPYC).", "Our DFT code, DD-RSH-CAM's screened stand-in single point with band energies (16 atoms, 36 k-points, bands at 8 k-points): 1.9 min on 16 vCPUs (Intel Xeon).", "Our DFT code, r²SCAN single point (16 atoms, 72 k-points): 8 s on 4 vCPUs (Intel Xeon 6975P-C).", "Our DFT code, HSE06 single point with band energies (16 atoms, 36 k-points, bands at 8 k-points): 66 s on 16 vCPUs (AMD EPYC).", "Our DFT code, r²SCAN single point with band energies (16 atoms, 108 k-points, bands at 4 k-points): 10 s on 4 vCPUs (AMD EPYC).", "Our DFT code, r²SCAN DFPT Γ-point phonons, permittivity and Born charges with their ground state (16 atoms, 72 k-points, further k-points of its own for the field's response): 4 s on one H100 GPU.", "pydefect, finite-size charge corrections, 58 runs: 2 to 3 s each on 4 vCPUs, summing to 2.4 min.", "Its runs, timed or not, include those on the perfect crystal, and the semilocal search for the defect's structures."]}}